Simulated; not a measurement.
{"formula": "BaPtGe2", "space_group": "Cmcm", "property": "optical response and colour of a metal", "method": {"name": "r²SCAN", "program": "dft", "known_error": "In our tests on 21 metals, its reflectance near 633 nm missed the measured one by 4 percentage points in the median, but by 19 to 28 in copper, TiN and AuAl₂, and in an earlier test by 38 in VN."}, "notes": ["The spectrum is that of independent particles, without local fields or spin–orbit coupling. The free electrons' damping isn't calculated, but taken as 0.1 eV. The transitions between bands are smeared by 0.1 eV, and their lifetimes, which would smooth peaks and dips, are left out.", "A reflectance is a flat surface's at normal incidence, and the colour is that of its mirror reflection in daylight. They and ε are means over polarisations. The film is free-standing and has that mean ε, and the sunlight is AM1.5G. The sphere is far smaller than the wavelength, and a value for a range is a mean over photon energy. The dip is the lowest clear local minimum from 390 to 750 nm, and its place is only rough.", "The lowest plasmon is taken as the first energy at which ε₁ rises through zero with an ε₂ under 2, or under 5 if that zero is sharp. The strongest peak of energy loss can lie far higher. Over 8 eV ε₁ often grazes zero, so the plasmon can be many eV wide, and another zero could have counted. Its energy hasn't been tested against measurement."], "caution": "The crystal's structure or ground state is in some doubt; see the notes after the results.", "values": {"unscreened_plasma_energy_of_free_electrons_eV": 3.97, "least_unscreened_plasma_energy_over_polarisations_eV": 2.34, "polarisation_of_plasmon_and_onset": "along c", "lowest_plasmon_eV": 12.12, "interband_onset_eV": null, "reflectance_percent": {"450 nm": 40, "550 nm": 41, "633 nm": 42, "650 nm": 42}, "permittivity_at_633_nm": {"ε1": 2.5, "ε2": 12}, "dip_in_reflectance": {"wavelength_nm": 390, "reflectance_percent": 38}, "interband_ε2": {"0.5 eV": 41, "0.75 eV": 28, "1 eV": 20, "1.25 eV": 14, "1.5 eV": 13, "2 eV": 12, "3 eV": 11, "5 eV": 7.0}, "colour_CIELAB": {"L*": 70, "a*": 0, "b*": 1, "C*": 1}, "sunlight_absorbed_by_an_opaque_piece_percent": 50, "daylight_through_a_10_nm_film_percent": 36, "width_of_hyperbolic_range_eV": 0.0, "absorption_of_a_small_sphere_in_water_um2_per_um3": {"400 to 700 nm": 17, "700 to 1350 nm": 8.5}, "mean_interband_ε2_from_800_to_2500_nm": 22}, "structure": {"cell": {"a": 4.195, "b": 12.59, "c": 7.106}, "sites": [["Ba", "4c", 0, 0.0598, 0.25], ["Pt", "4c", 0, 0.7853, 0.25], ["Ge", "8f", 0, 0.3307, 0.0547]], "relaxed_in": "r²SCAN", "starting_structure": "a calculated one from the Alexandria database"}, "ground_state": {"method": "r²SCAN", "program": "dft", "energy_above_hull_meV_per_atom": 54, "magnetic_order": "none"}, "notes_on_the_results": {"notes": ["The free electrons' plasma energy is 3.97 eV (4.5 along a, 2.3 along b and 4.6 along c). The plasmon is given for light polarised along c, where the crystal conducts best. That polarisation's ε₁ first rises through zero at 1.69 eV, but with an ε₂ of 11 that is too damped to count as a plasmon. The lowest zero that is sharp, or has little loss, is the plasmon at 12.12 eV.", "For light polarised along c, the ε₂ of the transitions between bands is already over 1 at 0.3 eV, the lowest energy that is looked at, so no onset is given. A clear window, in which it stays under 1 just above the plasmon, is looked for only where the plasmon lies under 5 eV.", "At 633 nm, depending on the polarisation, it reflects 41% along a, 42% along b and 43% along c, a contrast of 2 points.", "The absorption of a small sphere of it in water has no strong, clear peak between 0.5 and 5 eV, but rises to 59 μm² per μm³ by 5 eV. The sphere's plasmon needs ε₁ near −3.5 and a small ε₂.", "From 3.77 eV to 7.06 eV, ε₁ is negative for one polarisation and positive for another, and that is the widest of several such stretches. But to count as hyperbolic it has to be larger in size than ε₂ in both, and no such range is 0.05 eV wide. Within that stretch it comes nearest at 5.12 eV, where ε is −1.7 + 7.0i along a, 3.4 + 6.8i along b and −2.5 + 6.7i along c.", "The remaining notes are on the crystal's structure and ground state.", "Another structure of this formula, one from Alexandria in space group Cmcm too but with its atoms arranged differently, lies 14 meV per atom below the crystal."]}, "run_times": {"this_property": ["r²SCAN single point with independent-particle optics (8 atoms, 324 k-points, 130 bands, k·p interpolation between the k-points): 2.9 min on 4 vCPUs (Intel Xeon)."]}}